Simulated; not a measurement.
{"formula": "Ca3WO6", "space_group": "P2_1/c", "property": "Seebeck coefficient against doping and temperature", "of": {"carriers": "electrons"}, "method": {"name": "Boltzmann equation at a constant relaxation time, on r²SCAN's bands with spin–orbit coupling", "program": "The DFT code and BoltzTraP2 26.3.1", "known_error": "In our only tests with gaps over 1 eV in r²SCAN, on three oxides and TiCoSb, whose gaps reach 2.2 eV, it fell short of all 14 measured coefficients, typically by a third."}, "notes": ["BoltzTraP2 interpolated the bands from 179 k-points that symmetry leaves distinct, and misses further points near the edges by about 1 meV.", "Each mass is that of one parabolic band with as many electrons and the same conductivity or Seebeck coefficient.", "The values without an axis are for grains of all orientations side by side. In so low a symmetry the axes are the conductivity's principal ones, which are found anew at each doping and temperature.", "While one sign of carrier conducts, the coefficient depends on how the relaxation time changes with energy, and not on its length. The second set of values has scattering in proportion to the density of states, which in doped crystals missed measurements by more, nearly always falling short, and sometimes had the wrong sign.", "Doping only moves the Fermi level in the static crystal's bands, which is crude at 10²¹ per cm³. Phonon drag and polarons are left out, and whether the crystal can be so doped or so heated isn't calculated.", "The remaining notes are on the crystal's structure and ground state.", "A real form can lie above another if it is made at high pressure or temperature. DFT can also misrank two forms, as r²SCAN puts rutile above anatase, and hcp Co above bcc.", "In a wide-gap oxide of Ti, V, Nb, Ta, Mo or W, the gap in r²SCAN is typically 0 to 15% below the measured edge of absorption, by our tests."], "caution": "The crystal's structure or ground state is in some doubt; see the notes after the results.", "structure": {"cell": {"a": 5.527, "b": 5.814, "c": 9.692, "beta": 124.47}, "sites": [["Ca", "2a", 0, 0, 0], ["Ca", "4e", 0.2265, 0.0585, 0.7431], ["W", "2d", 0.5, 0, 0.5], ["O", "4e", 0.1658, 0.1754, 0.4497], ["O", "4e", 0.2609, 0.7251, 0.4279], ["O", "4e", 0.3911, 0.0546, 0.2753]], "relaxed_in": "r²SCAN", "starting_structure": "a measured one from the Crystallography Open Database"}, "values": {"net_doping_per_cm3": [1e+18, 1e+19, 1e+20, 1e+21], "seebeck_coefficient_microvolt_per_K": {"300 K": [-553, -358, -186, -89], "600 K": [-696, -498, -307, -148], "900 K": [-763, -564, -368, -184]}, "seebeck_coefficient_with_scattering_by_density_of_states_microvolt_per_K": {"300 K": [-467, -272, -96, -4], "600 K": [-582, -385, -194, -45], "900 K": [-659, -461, -266, -90]}, "seebeck_coefficient_by_axis_microvolt_per_K": {"best conducting": {"300 K": [-547, -351, -177, -83], "600 K": [-688, -490, -300, -147], "900 K": [-761, -563, -367, -186]}, "second": {"300 K": [-550, -354, -181, -102], "600 K": [-705, -508, -319, -157], "900 K": [-772, -573, -377, -188]}, "third": {"300 K": [-568, -373, -204, -80], "600 K": [-696, -498, -304, -138], "900 K": [-754, -556, -360, -175]}}, "conductivity_over_relaxation_time_1e18_per_ohm_m_s": {"300 K": [0.019, 0.19, 1.8, 12], "600 K": [0.013, 0.13, 1.3, 10], "900 K": [0.0094, 0.094, 0.92, 7.9]}, "conductivity_over_relaxation_time_by_axis_1e18_per_ohm_m_s": {"best conducting": {"300 K": [0.024, 0.24, 2.2, 14], "600 K": [0.016, 0.16, 1.5, 11], "900 K": [0.011, 0.11, 1.1, 8.9]}, "second": {"300 K": [0.019, 0.18, 1.7, 13], "600 K": [0.013, 0.13, 1.3, 11], "900 K": [0.0096, 0.096, 0.94, 8.4]}, "third": {"300 K": [0.014, 0.14, 1.4, 11], "600 K": [0.012, 0.12, 1.1, 8.5], "900 K": [0.0079, 0.079, 0.77, 6.4]}}, "fermi_level_above_the_conduction_band_bottom_eV": {"300 K": [-0.1, -0.04, 0.04, 0.15], "600 K": [-0.27, -0.15, -0.03, 0.12], "900 K": [-0.49, -0.31, -0.13, 0.06]}, "conductivity_mass_in_electron_masses": {"300 K": [1.5, 1.5, 1.6, 2.3], "600 K": [2.1, 2.1, 2.2, 2.7], "900 K": [3.0, 3.0, 3.0, 3.6]}, "seebeck_mass_in_electron_masses": {"300 K": [1.6, 1.6, 1.8, 3.1], "600 K": [2.4, 2.4, 2.5, 3.0], "900 K": [2.7, 2.7, 2.7, 2.8]}, "highest_power_factor_over_relaxation_time_1e10_W_per_m_K2_s": {"300 K": 9.9, "600 K": 23, "900 K": 27}, "doping_at_that_power_factor_per_cm3": {"300 K": 1e+21, "600 K": 1e+21, "900 K": 1e+21}, "seebeck_coefficient_at_that_power_factor_microvolt_per_K": {"300 K": -89, "600 K": -148, "900 K": -184}, "with_a_coefficient_of_at_least_100_microvolt_per_K": {"highest_power_factor_over_relaxation_time_1e10_W_per_m_K2_s": {"300 K": 9.3}, "doping_at_that_power_factor_per_cm3": {"300 K": 7e+20}, "seebeck_coefficient_at_that_power_factor_microvolt_per_K": {"300 K": -100}}, "gap_of_these_bands_eV": 3.56}, "ground_state": {"method": "r²SCAN", "program": "dft", "energy_above_hull_meV_per_atom": 8, "magnetic_order": "none"}, "notes_on_the_results": {"notes": ["The bands have a gap of 3.56 eV, against a gap of 3.63 eV without spin–orbit coupling.", "Within 0.3 eV of their bottom, the conduction bands have minima at Γ (one valley), at the zone-boundary point k = (0.5, 0.5, −0.5) (one valley, 0.07 eV higher), at the zone-boundary point k = (0.5, 0.5, −0.5) (one valley, 0.17 eV higher), at Γ (one valley, 0.19 eV higher) and further off at other points. Here k is in the reciprocal axes of the conventional cell. Valleys with a barrier of under 15 meV between them count as one.", "The highest power factor is sought among the dopings of 10¹⁷ to 10²¹ per cm³ that give the coefficient the carriers' own sign, and leave the Fermi level within 0.5 eV of the gap. At 300, 600 and 900 K it is still rising at one of those limits. At 300 K its coefficient is under 100 μV/K in size, so the carriers' own conduction of heat would leave a poor thermoelectric.", "The remaining notes are on the crystal's structure and ground state.", "The crystal lies 8 meV per atom above another structure of this formula, one from the Materials Project in space group R-3."]}, "run_times": {"this_property": ["r²SCAN+SOC single point with band energies, 2 runs (20 atoms, 36 k-points): 1.9 min (bands at 48 k-points) and 2.7 min (bands at 171 k-points) on 16 vCPUs (AMD EPYC).", "BoltzTraP2, band interpolation and Boltzmann transport (20 atoms, 22 bands, 179 irreducible k-points): 7 s on 4 vCPUs (AMD EPYC).", "BoltzTraP2, band interpolation and search for valleys (20 atoms, 22 bands, 179 irreducible k-points): 2 s on 4 vCPUs (AMD EPYC).", "Together these used 74 vCPU-minutes."]}}